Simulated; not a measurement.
{"formula": "Sc5MgP6", "space_group": "C2/m", "property": "relaxed structure and formation energy", "method": {"name": "r²SCAN", "program": "dft", "known_error": "On compounds other than oxides and halides in our tests, it missed measured formation enthalpies by 0.06 eV per atom and volumes by 1.6% on average. Its competing phases and elements may have used any of our builds. Put on one zero, their energies agreed within 0.13 meV per atom in nine of ten, but about one magnetic run in fifty ended in another state."}, "notes": ["A learned potential took the relaxation's first steps, and DFT finished it. No distortion of lower symmetry was looked for, except any that an order of spins or orbitals brings, so the crystal may be unstable against one.", "The hull is built from a list of measured and predicted phases of these elements, in the same method. Most of those were relaxed by a learned potential and then loosely by DFT, which in a few left the potential's cell as it was.", "In our tests the cohesive energies of 22 transition metals missed by 0.4 eV per atom on average, and a compound carries its elements' errors in proportion.", "The states at the Fermi level are averaged over about 0.1 eV.", "A label such as Sc1 counts that element's sites, in the structure's order.", "The formation energy is relative to hcp Sc (ferromagnetic in r²SCAN, unlike the real metal; the moments lower that metal by about 40 meV per Sc atom), hcp Mg and black P (measured enthalpies usually start from red P or else from white P, which lies higher).", "Our list of phases has no other structure of this formula, so none was compared."], "values": {"formation_energy_eV_per_atom": -1.454, "energy_above_hull_meV_per_atom": 76, "cohesive_energy_eV_per_atom": 4.97, "band_gap_eV": 0.0, "states_at_fermi_level_per_eV_per_atom": 0.21, "unenhanced_sommerfeld_coefficient_mJ_per_K2_per_mol_of_atoms": 0.49, "density_g_per_cm3": 3.18, "volume_Å3_per_atom": 18.92, "magnetic_order": "none", "dimensions_of_bonding": 3, "is_polar": false, "nearest_neighbours_Å": {"Sc–P": 2.63, "Mg–P": 2.69}, "neighbours": {"Sc1": "6 P (2 at 2.63 and 4 at 2.67 Å) [ScP₆ octahedron]", "Sc2": "6 P (2 at 2.64, 2 at 2.66 and 2 at 2.67 Å) [ScP₆ octahedron]", "Sc3": "6 P (2 at 2.65, 2 at 2.66 and 2 at 2.67 Å) [ScP₆ octahedron]", "Mg": "6 P (4 at 2.69 and 2 at 2.70 Å) [MgP₆ octahedron]", "P1": "5 Sc (1 at 2.63, 2 at 2.66 and 2 at 2.67 Å) and 1 Mg at 2.70 Å", "P2": "5 Sc at 2.64 to 2.67 Å and 1 Mg at 2.69 Å"}, "shortest_distances_of_other_pairs_Å": {"Sc–Sc": 3.76, "Sc–Mg": 3.76}, "lowest_mixture_of_other_formulas": [{"formula": "ScP", "space_group": "Fm-3m", "share_of_atoms": 0.833, "formation_energy_eV_per_atom": -1.693, "structure_is_from": "the Materials Project"}, {"formula": "Mg3P2", "space_group": "Ia-3", "share_of_atoms": 0.125, "formation_energy_eV_per_atom": -0.824, "structure_is_from": "the Materials Project"}, {"formula": "MgP4", "space_group": "P2_1/c", "share_of_atoms": 0.042, "formation_energy_eV_per_atom": -0.399, "structure_is_from": "the Materials Project"}], "energy_above_that_mixture_meV_per_atom": 76}, "structure": {"cell": {"a": 6.529, "b": 11.317, "c": 6.523, "beta": 109.61}, "sites": [["Sc", "2a", 0, 0, 0], ["Sc", "4g", 0, 0.334, 0], ["Sc", "4h", 0, 0.1671, 0.5], ["Mg", "2d", 0, 0.5, 0.5], ["P", "4i", 0.2467, 0, 0.7528], ["P", "8j", 0.2473, 0.1686, 0.2487]], "relaxed_in": "r²SCAN", "before_relaxation": {"source": "a calculated one from the Alexandria database", "space_group": "C2/m", "cell": {"a": 6.525, "b": 11.298, "c": 6.529, "beta": 109.51}, "sites": [["Sc", "2a", 0, 0, 0], ["Sc", "4g", 0, 0.3342, 0], ["Sc", "4h", 0, 0.1672, 0.5], ["Mg", "2d", 0, 0.5, 0.5], ["P", "4i", 0.2466, 0, 0.7528], ["P", "8j", 0.2472, 0.1687, 0.2487]]}}, "notes_on_the_results": {"notes": ["Through their 6 P, Sc1 and Sc2 each share edges with 10 Sc and 2 Mg, and corners with 4 Sc (Sc–P–Sc 179°) and 2 Mg. Through its 6 P, Sc3 shares edges with 9 Sc and 3 Mg, and corners with 6 Sc (Sc–P–Sc 179°). Through its 6 P, Mg shares edges with 12 Sc, and corners with 6 Sc.", "No lower state came from starting with parallel spins."]}, "run_times": {"relaxation_and_ground_state": ["The learned potential PET-MAD, first guess at the structure, which DFT may not use (12 atoms): 25 s on 4 vCPUs (Intel Xeon).", "r²SCAN single point, 2 runs (12 atoms): 16 s (36 k-points, spin-polarised) and 23 s (160 k-points, light settings) on 4 vCPUs (Intel Xeon).", "r²SCAN single point, 3 runs (12 atoms): from 5 s (160 k-points, spin-polarised, light settings) to 10 s (448 k-points) on 16 vCPUs (AMD EPYC), summing to 22 s.", "r²SCAN relaxation (12 atoms, 192 k-points, 4 steps): 9 s on 16 vCPUs (AMD EPYC).", "r²SCAN single point with band energies (12 atoms, 6×6×6 k-mesh, bands at 282 k-points): 13 s on 16 vCPUs (AMD EPYC).", "Together these used 16 vCPU-minutes."]}}